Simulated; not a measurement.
{"formula": "Nd2(XeF2)5(AsF6)6", "space_group": "C2/m", "property": "effective masses", "method": {"name": "r²SCAN+rVV10 without spin–orbit coupling or phonons, as the bare bands' conductivity masses, averaged over each edge's carriers at 300 K", "program": "Our DFT code and BoltzTraP2 26.3.1"}, "notes": ["A carrier's mass is the harmonic mean over directions.", "The distance to the next band is the least at one k-point, among the states within 0.1 eV of the edge.", "A density-of-states mass gives the effective density of states at 300 K, and can lie under the conductivity mass where a band isn't parabolic.", "Spin–orbit coupling on its heavy atoms can change the masses markedly.", "Real 4f levels, which are left out, can lie within the gap, and then take the place of a band edge.", "Values are capped at 50 mₑ. A heavier mass is only rough, and the interpolation's noise can make it far too light.", "Coordinates of k are in the reciprocal axes of the conventional cell.", "The remaining notes are on the crystal's structure and ground state.", "Nd is calculated as trivalent, with its 4f electrons held in the core, so their moment and levels are left out. Its PAW file is pslibrary's, regenerated with an added f projector that was set by agreement with VASP.", "The gap in r²SCAN+rVV10 is usually too narrow, but the 4f levels that are left out, above all Pr's and Tb's, can really lie inside a wide gap, and make the real one narrower still.", "With spin–orbit coupling a gap in r²SCAN+rVV10 is usually too narrow, so it needn't be nearer the real one than the gap without.", "The ground state's values with spin–orbit coupling are our DFT code's without it, plus the changes that VASP finds in r²SCAN, since our DFT code can't add it with our PAW files that hold 4f electrons in the core."], "caution": "Some of these results are doubtful; see the notes after them.", "structure": {"cell": {"a": 34.478, "b": 5.804, "c": 9.942, "beta": 103.99}, "sites": [["Nd", "4i", 0.1179, 0, 0.3013], ["As", "4i", 0.3223, 0, 0.4415], ["As", "4i", 0.3679, 0, 0.9723], ["As", "4i", 0.4657, 0, 0.6741], ["Xe", "2a", 0, 0, 0], ["Xe", "4i", 0.0922, 0, 0.7049], ["Xe", "4i", 0.2247, 0, 0.1286], ["F", "4i", 0.0533, 0, 0.1377], ["F", "4i", 0.0717, 0, 0.8715], ["F", "4i", 0.1173, 0, 0.5346], ["F", "4i", 0.1771, 0, 0.2248], ["F", "4i", 0.2685, 0, 0.035], ["F", "4i", 0.2765, 0, 0.4795], ["F", "4i", 0.3246, 0, 0.8427], ["F", "4i", 0.3703, 0, 0.4199], ["F", "4i", 0.4132, 0, 0.0903], ["F", "4i", 0.4593, 0, 0.4984], ["F", "4i", 0.4662, 0, 0.8481], ["F", "8j", 0.0002, 0.282, 0.698], ["F", "8j", 0.0738, 0.2897, 0.3506], ["F", "8j", 0.1125, 0.2902, 0.126], ["F", "8j", 0.1498, 0.2831, 0.9417], ["F", "8j", 0.1619, 0.2905, 0.4221], ["F", "8j", 0.1914, 0.2831, 0.6775]], "relaxed_in": "r²SCAN+rVV10", "starting_structure": "a measured one from the Crystallography Open Database"}, "values": {"electron_mass_mₑ": 15, "electron_masses_by_direction_mₑ": {"along c": 7.9, "along b": 13, "normal to the bc plane": "over 50"}, "electron_density_of_states_mass_mₑ": 6.2, "effective_density_of_conduction_states_at_300_K_per_cm3": 3.9e+20, "conduction_bottom_at": "zone-boundary point k = (1, 0, −0.5)", "distance_to_the_next_conduction_band_eV": 0.21, "hole_mass_mₑ": 26, "hole_masses_by_direction_mₑ": {"along b": 8.8, "at 6° from c": "over 50", "at 6° from the normal to the bc plane": "over 50"}, "hole_density_of_states_mass_mₑ": 9.4, "effective_density_of_valence_states_at_300_K_per_cm3": 7.2e+20, "valence_top_at": "zone-boundary point k = (1, 0, 0)", "distance_to_the_next_valence_band_eV": 0.01}, "ground_state": {"method": "r²SCAN+rVV10", "program": "our DFT code", "energy_above_hull_meV_per_atom": 0, "magnetic_order_without_4f_moments": "none"}, "notes_on_the_results": {"notes": ["Electrons, whose edge lies at the zone-boundary point k = (1, 0, −0.5): 7.87 mₑ along c, 13.3 along b and 12000 normal to the bc plane, with a harmonic mean of 14.8. Their density-of-states mass, with all bands and valleys, is 6.23 mₑ. At the edge's own wavevector, the next band lies 0.26 eV higher. Among the states within 0.1 eV of the edge, that vertical distance falls to about 0.21 eV.", "The valence band comes within 0.02 eV of its top at the zone-boundary point k = (1, 0, −0.5) too.", "Holes, whose edge lies at the zone-boundary point k = (1, 0, 0): 8.84 mₑ along b, 600 at 6° from c and 2200 at 6° from the normal to the bc plane, with a harmonic mean of 26.0. Their band comes within 0.02 eV of that edge at the zone-boundary point k = (1, 0, −0.5), where the gap counts as direct. Their density-of-states mass, with all bands and valleys, is 9.39 mₑ. At the edge's own wavevector, the next band lies 0.12 eV lower. Among the states within 0.1 eV of the edge, that vertical distance falls to about 0.01 eV.", "The remaining notes are on the crystal's structure and ground state.", "The ground state's band edges weren't searched for again with spin–orbit coupling, so its gap with that may be too wide."], "on_the_method": {"known_error": "We have no test on bands as narrow as its electrons' and holes', whose masses depend strongly on the functional, and whose real carriers often hop as small polarons."}}, "run_times": {"this_property": ["Our DFT code, r²SCAN+rVV10 single point with band energies, 4 runs (59 atoms, 15 k-points): from 25 s (bands at 21 k-points) to 4.3 min (bands at 320 k-points) on 16 vCPUs (AMD EPYC), summing to 9.8 min.", "BoltzTraP2, band interpolation and Boltzmann transport (59 atoms, 11 bands, 54 irreducible k-points): 4 s on 4 vCPUs (AMD EPYC).", "Together these used 2.6 vCPU-hours."]}}